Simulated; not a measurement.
{"molecule": "TiCpMe2", "what": "How (cyclopentadienyl)dimethyltitanium ionises, takes up an electron and breaks into ions, in the gas", "formula": "C7H11Ti", "ligands": {"Cp": "cyclopentadienyl", "Me": "methyl"}, "about": "Each species is calculated as one molecule in vacuum, in its lowest form found. Molecules are chosen to fill series, and some have never been made.", "series": ["The ions of MCpMe2, in the gas", "The ions of TiCpX2, in the gas", "The ions of TiCpₙMe2, in the gas", "The ions of TiCp₃₋ₙMeₙ, in the gas", "The ions of TiCpMeₙ, in the gas", "Ions by the loss of Cp from MCpMe2, in the gas", "Ions by the loss of Cp from TiCpX2, in the gas", "Ions by the loss of Cp from TiCpMeₙ, in the gas", "Ions by the loss of Me from MCpMe2, in the gas", "Ions by the loss of X from TiCpX2, in the gas", "Ions by the loss of Me from TiCpₙMe2, in the gas", "Ions by the loss of Me from TiCp₃₋ₙMeₙ, in the gas", "Ions by the loss of Me from TiCpMeₙ, in the gas"], "method": {"program": "PySCF 2.15.1, with density fitting. Our own code converges most of its orbitals, by direct minimisation, moves the atoms, and does some of its sums in a faster order.", "structures": "Relaxed in ωB97X-D3(BJ) and def2-TZVP (def2-SVP on C and H past 12 atoms), with core potentials beyond Kr, and with diffuse s and p functions for an anion. Differences of its forces gave the harmonic vibrations. Hirshfeld's charges and spins rest on spherical, spin-restricted Hartree–Fock atoms in their ground configurations, with fractional fillings.", "search": "A neutral's shapes, conformers and spins were searched with the learned potential OrbMol-v2, and then with DFT. Each ion was relaxed in its likely spins, first in def2-SVP, from the neutral's structure, from forms that the potential proposed and, with up to 8 atoms, from stretched and bent ones. It's the lowest form that any start reached, even if its bonds changed. Other isomers weren't searched for, and may lie lower.", "energies": "Differences of single points on those structures, with all electrons and scalar relativity (X2C), in x2c-TZVPPall with diffuse s, p and d functions (on H, x2c-TZVPall with a diffuse s). Each electronic state is the lowest found in ωB97X-D3(BJ), and the other methods start from it. Open shells are unrestricted, and so is a singlet where that was found to lower it. The main method is ωB97M-V, whose VV10 term is added after convergence, and B2GP-PLYP is a double hybrid. Each species has the spin that is lowest in ωB97M-V, unless all three other functionals put another lower. PBE0, and r²SCAN more so, tend to spread a hole or an extra electron too widely, which makes such ions too stable. An anion counts only if it holds its electron, in ωB97M-V and at its own structure, since the energy of one that doesn't depends on the basis.", "CCSD(T)": "On BHandHLYP's determinant of the same state, in x2c-QZVPPall with diffuse s to f functions (on H, x2c-TZVPPall with diffuse s and p). The empty orbitals are cut to the natural ones with fillings over about 10⁻⁴, and MP2 adds the rest. The valence is correlated, with the outer core of groups 1 to 12 and the filled d shell of groups 13 and 14. It isn't extrapolated to a complete basis.", "shared_terms": "Every method's value includes the same spin–orbit shift, from two-component X2C with Boettger's screening, in a split-valence basis, with 30% exact and 70% non-collinear Slater exchange, whose spin part is scaled where a transition metal's spin would otherwise change. In tests that scaling itself lowered a state by up to 0.14 eV (2% of an ionisation energy), and which states had it isn't recorded. The shift can also miss much of a degenerate level's lowering, which matters most in small radicals of heavy metals. Adiabatic values and thresholds are for 0 K, with the same unscaled zero-point energies. Vertical ones have none. An affinity is positive where the anion lies below the neutral.", "neutrals_whose_search_was_refined_in_PBE0-D3(BJ)_in_dft": ["TiCpMe2", "TiMe2", "Cp", "CH3"]}, "checks_against_measurements": ["On 24 measured vertical ionisation energies of transition metals' compounds (d⁰ and d¹⁰ halides and oxides, metallocenes and two carbonyls), ωB97M-V is off by a mean of 0.22 eV (2.3%), which passes the limit of 5% that was set beforehand, as do its trends. It had no case like this one, so this counts as unchecked.", "On 23 measured adiabatic ionisation energies of transition metals' compounds (small oxides, carbonyls, Cp compounds and three monofluorides), ωB97M-V is off by a mean of 0.22 eV (2.9%), which passes the limit of 5% that was set beforehand, as do its trends. It had no case like this one, so this counts as unchecked.", "On 36 measured adiabatic electron affinities of transition metals' compounds (mostly oxides and carbonyls, with only two halides), ωB97M-V is off by a mean of 0.20 eV (9.8%), which passes the limit of 12% that was set beforehand, as do its trends. It had no case like this one, so this counts as unchecked.", "On 14 measured vertical detachment energies (two thirds of them of metal halides' closed-shell anions), ωB97M-V is off by a mean of 0.13 eV (2.7%), but that is too few to judge. It gave no value for 1 more. Its mean signed error is -2.0%, and its largest is 0.22 eV. Its differences between related molecules are 17% off, and 5 of the 5 that are clearly not zero have the right sign. The other methods' mean errors are PBE0-D3(BJ) 11.1% on 14, r²SCAN-D4 15.0% on 14, B2GP-PLYP-D3(BJ) 5.4% on 14, CCSD(T) 1.2% on 14.", "On 16 measured thresholds of dissociative ionisation (of halomethanes, three hydrides and three carbonyls), ωB97M-V is off by a mean of 0.25 eV (2.1%), which passes the limit of 3% that was set beforehand, as do its trends. It had no case like this one, so this counts as unchecked.", "Vertical affinities and the other thresholds have no check of their own."], "check_of_the_search": "120 of these molecules, of up to 25 atoms, were drawn at random and calculated again from other starts, with twice the search. Of 63 main-group ones, 59 kept their ionisation energies and adiabatic affinity within 0.05 eV (about 0.5% of an ionisation energy), and in 1 a value changed by over 0.2 eV or only one search found the ion. Of 57 with a transition metal, 54 kept their ionisation energies and adiabatic affinity within 0.05 eV (about 0.5% of an ionisation energy), and in none a value changed by over 0.2 eV or only one search found the ion.", "check_in_a_second_code": "Psi4 1.11 repeated ωB97M-V's single points for 56 small molecules drawn at random, from its own first guess and with no search for the electronic state. Of 99 adiabatic ionisation energies and affinities, 88 agree within 0.02 eV (about 0.2% of an ionisation energy, or 1% of an affinity), and 9 differ by over 0.1 eV. In 8 of those Psi4's total energies are the higher, as they would be if it stopped in a higher state. The median difference is 0.3 meV. ", "doubts": ["Some of these results are doubtful; see the notes after them."], "ionisation": {"vertical_ionisation_energy": {"eV": {"ωB97M-V": 7.0, "PBE0-D3(BJ)": 6.86, "r²SCAN-D4": 6.69, "B2GP-PLYP-D3(BJ)": 6.75, "CCSD(T)": 6.88}, "agreement": "They agree on its sign, and span 0.31 eV (4% of ωB97M-V's).", "of_which_eV": {"spin–orbit": 0.0}}, "adiabatic_ionisation_energy": {"eV": {"ωB97M-V": 6.77, "PBE0-D3(BJ)": 6.62, "r²SCAN-D4": 6.45, "B2GP-PLYP-D3(BJ)": 6.5, "CCSD(T)": 6.59}, "agreement": "They agree on its sign, and span 0.32 eV (5% of ωB97M-V's).", "of_which_eV": {"zero-point": 0.06, "spin–orbit": 0.0}}, "the_ion's_relaxation_from_the_neutral's_structure_in_ωB97M-V_eV": -0.29, "the_orbital_that_is_emptied_in_ωB97M-V": {"percent_on": {"Ti 3d": 82, "Ti 4s": 8, "C 2p": 6}, "rms_radius_Å": 1.2, "without_that_electron_it_is_a": "singlet"}}, "attachment": {"vertical_electron_affinity": {"eV": {"ωB97M-V": 0.26, "PBE0-D3(BJ)": 0.29, "r²SCAN-D4": 0.31, "B2GP-PLYP-D3(BJ)": 0.15, "CCSD(T)": 0.23}, "agreement": "They agree on its sign, and span 0.16 eV (62% of ωB97M-V's).", "of_which_eV": {"spin–orbit": 0.0}}, "adiabatic_electron_affinity": {"eV": {"ωB97M-V": 0.63, "PBE0-D3(BJ)": 0.59, "r²SCAN-D4": 0.59, "B2GP-PLYP-D3(BJ)": 0.49, "CCSD(T)": 0.54}, "agreement": "They agree on its sign, and span 0.14 eV (22% of ωB97M-V's).", "of_which_eV": {"zero-point": 0.08, "spin–orbit": 0.0}}, "anion's_vertical_detachment_energy": {"eV": {"ωB97M-V": 0.82, "PBE0-D3(BJ)": 0.8, "r²SCAN-D4": 0.81, "B2GP-PLYP-D3(BJ)": 0.67, "CCSD(T)": 0.73}, "agreement": "They agree on its sign, and span 0.15 eV (18% of ωB97M-V's).", "of_which_eV": {"spin–orbit": 0.0}}, "the_ion's_relaxation_from_the_neutral's_structure_in_ωB97M-V_eV": -0.29, "the_extra_electron's_orbital_in_the_relaxed_anion_in_ωB97M-V": {"percent_on": {"Ti 3d": 88, "C 2p": 7}, "rms_radius_Å": 1.3, "without_that_electron_it_is_a": "doublet"}}, "breaking": {"a_threshold_is": "The least energy that an electron has to bring, for two parts at rest in their lowest forms. An ion can appear later than that, since no barrier or rate of breaking is calculated, and attachment happens only at the molecule's resonances, which aren't calculated either. A negative threshold means that the step gives out energy. To break a bond into neutrals or an ion pair, an electron usually has to excite the molecule first, which can take several eV more than the energy given. Only the breaks that are listed were calculated, and another, such as one within a ligand or the loss of H2 or HX, may need less.", "breaks": [{"parts": [{"species": "TiMe2", "name": "dimethyltitanium", "spins": {"TiMe2": "triplet", "TiMe2⁺": "doublet", "TiMe2⁻": "doublet"}, "in_ωB97M-V_eV": {"adiabatic ionisation energy": 6.66, "adiabatic electron affinity": 0.52}}, {"species": "Cp", "name": "cyclopentadienyl radical", "spins": {"Cp": "doublet", "Cp⁺": "triplet", "Cp⁻": "singlet"}, "in_ωB97M-V_eV": {"adiabatic ionisation energy": 8.32, "adiabatic electron affinity": 1.78}}], "thresholds": [{"bond dissociation energy at 0 K": "TiCpMe2 → TiMe2 + Cp", "eV": {"ωB97M-V": 4.1, "PBE0-D3(BJ)": 4.04, "r²SCAN-D4": 3.99, "B2GP-PLYP-D3(BJ)": 4.26, "CCSD(T)": 4.44}, "agreement": "They agree on its sign, and span 0.45 eV (11% of ωB97M-V's).", "of_which_eV": {"zero-point": -0.19, "spin–orbit": 0.0}}, {"dissociative ionisation": "e⁻ + TiCpMe2 → TiMe2⁺ + Cp + 2 e⁻", "eV": {"ωB97M-V": 10.76, "PBE0-D3(BJ)": 10.72, "r²SCAN-D4": 10.69, "B2GP-PLYP-D3(BJ)": 10.96, "CCSD(T)": 11.16}, "agreement": "They agree on its sign, and span 0.47 eV (4% of ωB97M-V's).", "of_which_eV": {"zero-point": -0.17, "spin–orbit": 0.0}, "dissociation_energy_of_TiCpMe2⁺_into_these_in_ωB97M-V_eV": 3.99}, {"dissociative ionisation": "e⁻ + TiCpMe2 → TiMe2 + Cp⁺ + 2 e⁻", "eV": {"ωB97M-V": 12.42, "PBE0-D3(BJ)": 12.28, "r²SCAN-D4": 12.18, "B2GP-PLYP-D3(BJ)": 12.45, "CCSD(T)": 12.83}, "agreement": "They agree on its sign, and span 0.65 eV (5% of ωB97M-V's).", "of_which_eV": {"zero-point": -0.11, "spin–orbit": 0.0}, "dissociation_energy_of_TiCpMe2⁺_into_these_in_ωB97M-V_eV": 5.64}, {"dissociative attachment": "e⁻ + TiCpMe2 → TiMe2⁻ + Cp", "eV": {"ωB97M-V": 3.58, "PBE0-D3(BJ)": 3.58, "r²SCAN-D4": 3.54, "B2GP-PLYP-D3(BJ)": 3.85, "CCSD(T)": 3.8}, "agreement": "They agree on its sign, and span 0.31 eV (9% of ωB97M-V's).", "of_which_eV": {"zero-point": -0.23, "spin–orbit": 0.0}, "dissociation_energy_of_TiCpMe2⁻_into_these_in_ωB97M-V_eV": 4.21}, {"dissociative attachment": "e⁻ + TiCpMe2 → TiMe2 + Cp⁻", "eV": {"ωB97M-V": 2.32, "PBE0-D3(BJ)": 2.31, "r²SCAN-D4": 2.3, "B2GP-PLYP-D3(BJ)": 2.42, "CCSD(T)": 2.63}, "agreement": "They agree on its sign, and span 0.33 eV (14% of ωB97M-V's).", "of_which_eV": {"zero-point": -0.19, "spin–orbit": 0.0}, "dissociation_energy_of_TiCpMe2⁻_into_these_in_ωB97M-V_eV": 2.95}, {"ion pair": "e⁻ + TiCpMe2 → TiMe2⁺ + Cp⁻ + e⁻", "eV": {"ωB97M-V": 8.98, "PBE0-D3(BJ)": 8.99, "r²SCAN-D4": 9.0, "B2GP-PLYP-D3(BJ)": 9.12, "CCSD(T)": 9.35}, "agreement": "They agree on its sign, and span 0.37 eV (4% of ωB97M-V's).", "of_which_eV": {"zero-point": -0.17, "spin–orbit": 0.0}}]}, {"parts": [{"species": "TiCpMe", "name": "(cyclopentadienyl)(methyl)titanium", "spins": {"TiCpMe": "triplet", "TiCpMe⁺": "doublet", "TiCpMe⁻": "quartet"}, "in_ωB97M-V_eV": {"adiabatic ionisation energy": 6.21, "adiabatic electron affinity": 0.14}}, {"species": "CH3", "name": "methyl radical", "spins": {"CH3": "doublet", "CH3⁺": "singlet", "CH3⁻": "singlet"}, "in_ωB97M-V_eV": {"adiabatic ionisation energy": 9.74, "adiabatic electron affinity": 0.05}}], "thresholds": [{"bond dissociation energy at 0 K": "TiCpMe2 → TiCpMe + CH3", "eV": {"ωB97M-V": 2.49, "PBE0-D3(BJ)": 2.43, "r²SCAN-D4": 2.43, "B2GP-PLYP-D3(BJ)": 2.47, "CCSD(T)": 2.59}, "agreement": "They agree on its sign, and span 0.16 eV (6% of ωB97M-V's).", "of_which_eV": {"zero-point": -0.14, "spin–orbit": 0.0}}, {"dissociative ionisation": "e⁻ + TiCpMe2 → TiCpMe⁺ + CH3 + 2 e⁻", "eV": {"ωB97M-V": 8.7, "PBE0-D3(BJ)": 8.58, "r²SCAN-D4": 8.54, "B2GP-PLYP-D3(BJ)": 8.67, "CCSD(T)": 8.86}, "agreement": "They agree on its sign, and span 0.32 eV (4% of ωB97M-V's).", "of_which_eV": {"zero-point": -0.12, "spin–orbit": 0.0}, "dissociation_energy_of_TiCpMe2⁺_into_these_in_ωB97M-V_eV": 1.92}, {"dissociative ionisation": "e⁻ + TiCpMe2 → TiCpMe + CH3⁺ + 2 e⁻", "eV": {"ωB97M-V": 12.22, "PBE0-D3(BJ)": 12.42, "r²SCAN-D4": 12.58, "B2GP-PLYP-D3(BJ)": 12.25, "CCSD(T)": 12.4}, "agreement": "They agree on its sign, and span 0.36 eV (3% of ωB97M-V's).", "of_which_eV": {"zero-point": -0.1, "spin–orbit": 0.0}, "dissociation_energy_of_TiCpMe2⁺_into_these_in_ωB97M-V_eV": 5.45}, {"dissociative attachment": "e⁻ + TiCpMe2 → TiCpMe⁻ + CH3", "eV": {"ωB97M-V": 2.35, "PBE0-D3(BJ)": 2.1, "r²SCAN-D4": 1.97, "B2GP-PLYP-D3(BJ)": 2.26, "CCSD(T)": 2.34}, "agreement": "They agree on its sign, and span 0.38 eV (16% of ωB97M-V's).", "of_which_eV": {"zero-point": -0.22, "spin–orbit": 0.0}, "dissociation_energy_of_TiCpMe2⁻_into_these_in_ωB97M-V_eV": 2.98}, {"dissociative attachment": "e⁻ + TiCpMe2 → TiCpMe + CH3⁻", "eV": {"ωB97M-V": 2.44, "PBE0-D3(BJ)": 2.5, "r²SCAN-D4": 2.56, "B2GP-PLYP-D3(BJ)": 2.52, "CCSD(T)": 2.54}, "agreement": "They agree on its sign, and span 0.12 eV (5% of ωB97M-V's).", "of_which_eV": {"zero-point": -0.17, "spin–orbit": 0.0}, "dissociation_energy_of_TiCpMe2⁻_into_these_in_ωB97M-V_eV": 3.07}, {"ion pair": "e⁻ + TiCpMe2 → TiCpMe⁺ + CH3⁻ + e⁻", "eV": {"ωB97M-V": 8.64, "PBE0-D3(BJ)": 8.66, "r²SCAN-D4": 8.67, "B2GP-PLYP-D3(BJ)": 8.72, "CCSD(T)": 8.81}, "agreement": "They agree on its sign, and span 0.17 eV (2% of ωB97M-V's).", "of_which_eV": {"zero-point": -0.15, "spin–orbit": 0.0}}]}], "notes": ["In ωB97M-V the lowest dissociative ionisation here is e⁻ + TiCpMe2 → TiCpMe⁺ + CH3 + 2 e⁻, at 8.70 eV. It's the lowest in the other methods too.", "In ωB97M-V the lowest dissociative attachment here is e⁻ + TiCpMe2 → TiMe2 + Cp⁻, at 2.32 eV. Another is lower in PBE0-D3(BJ), r²SCAN-D4, B2GP-PLYP-D3(BJ) and CCSD(T)."]}, "structures": [{"species": "TiCpMe2", "spin": "doublet", "⟨S²⟩_in_ωB97M-V": 0.75, "in_ωB97X-D3(BJ)": {"parts": [{"part": "Ti", "count": 1, "Hirshfeld_charge_e": 0.44, "Hirshfeld_spin": 0.94}, {"part": "Cp", "count": 1, "distances_Å": {"Ti–C": [2.342, 2.352, 2.354, 2.379, 2.38]}, "Hirshfeld_charge_e": -0.01, "Hirshfeld_spin": 0.06}, {"part": "Me", "count": 2, "distances_Å": {"Ti–C": 2.106}, "Hirshfeld_charge_e": -0.21, "Hirshfeld_spin": 0.0}], "angles_degrees": {"C–Ti–C": [115], "C–Ti–Cp": [122]}, "zero_point_energy_eV": 4.155, "atoms_Å": "Ti 0.000 0.000 0.000; C 1.070 1.214 -1.744; C 1.988 0.263 -1.229; C 2.259 0.609 0.122; C 1.496 1.763 0.443; C 0.767 2.137 -0.715; H 0.640 1.213 -2.746; H 2.416 -0.579 -1.774; H 2.913 0.065 0.803; H 1.479 2.275 1.406; H 0.063 2.966 -0.789; C -1.961 0.182 -0.748; H -2.225 0.968 -1.471; H -2.620 0.295 0.137; H -2.211 -0.798 -1.203; C 0.276 -1.520 1.440; H 0.561 -1.122 2.430; H 1.035 -2.272 1.159; H -0.692 -2.048 1.558"}}, {"species": "TiCpMe2⁺", "spin": "singlet", "spins_relaxed": ["singlet", "triplet"], "starts_relaxed": {"by the learned potential": 26, "by DFT": 3}, "in_ωB97X-D3(BJ)": {"parts": [{"part": "Ti", "count": 1, "Hirshfeld_charge_e": 0.68}, {"part": "Cp", "count": 1, "distances_Å": {"Ti–C": [2.282, 2.288, 2.308, 2.318, 2.319]}, "Hirshfeld_charge_e": 0.34}, {"part": "Me", "count": 2, "distances_Å": {"Ti–C": 2.011}, "Hirshfeld_charge_e": -0.01}], "angles_degrees": {"C–Ti–C": [106], "C–Ti–Cp": [115]}, "zero_point_energy_eV": 4.215, "atoms_Å": "Ti 0.000 0.000 0.000; C 1.371 -1.820 -0.426; C 0.910 -1.929 0.910; C -0.502 -2.046 0.876; C -0.915 -2.039 -0.491; C 0.245 -1.898 -1.290; H 2.411 -1.697 -0.737; H 1.526 -1.890 1.809; H -1.155 -2.132 1.744; H -1.937 -2.135 -0.854; H 0.265 -1.829 -2.379; C -0.202 0.745 1.858; H 0.325 0.365 2.741; H -1.280 0.846 2.077; H 0.182 1.764 1.602; C -1.569 0.710 -1.044; H -1.225 1.774 -1.016; H -2.523 0.654 -0.494; H -1.723 0.403 -2.088"}}, {"species": "TiCpMe2⁻", "spin": "triplet", "⟨S²⟩_in_ωB97M-V": 2.0, "spins_relaxed": ["singlet", "triplet"], "electronic_energies_of_other_low_spins_over_this_one_eV": {"singlet": {"ωB97M-V": 0.26, "PBE0-D3(BJ)": 0.26, "r²SCAN-D4": 0.23, "B2GP-PLYP-D3(BJ)": 0.24, "note": "This is a mixture of spins (⟨S²⟩ is 0.93 in ωB97M-V), so the pure singlet's gap may differ much. It's probably about twice as large."}}, "starts_relaxed": {"by the learned potential": 44, "by DFT": 4}, "in_ωB97X-D3(BJ)": {"parts": [{"part": "Ti", "count": 1, "Hirshfeld_charge_e": 0.21, "Hirshfeld_spin": 1.69}, {"part": "Cp", "count": 1, "distances_Å": {"Ti–C": [2.381, 2.384, 2.423, 2.428, 2.449]}, "Hirshfeld_charge_e": -0.4, "Hirshfeld_spin": 0.22}, {"part": "Me", "count": 2, "distances_Å": {"Ti–C": 2.226}, "Hirshfeld_charge_e": -0.4, "Hirshfeld_spin": 0.04}], "angles_degrees": {"C–Ti–C": [104], "C–Ti–Cp": [127, 129]}, "zero_point_energy_eV": 4.075, "atoms_Å": "Ti 0.000 0.000 0.000; C 1.103 1.174 -1.753; C 2.054 0.235 -1.263; C 2.373 0.600 0.070; C 1.626 1.755 0.413; C 0.838 2.113 -0.716; H 0.649 1.169 -2.746; H 2.463 -0.615 -1.810; H 3.031 0.045 0.741; H 1.647 2.270 1.375; H 0.143 2.953 -0.773; C -2.143 0.095 -0.594; H -2.398 0.873 -1.343; H -2.789 0.281 0.292; H -2.474 -0.878 -1.020; C 0.078 -1.668 1.479; H -0.601 -1.458 2.334; H 1.073 -1.895 1.914; H -0.289 -2.610 1.017"}}], "notes_on_the_results": {"doubts": ["ωB97M-V is 0.41 eV from CCSD(T) for e⁻ + TiCpMe2 → TiMe2 + Cp⁺ + 2 e⁻ (and over 0.35 eV for 2 more thresholds), so the main value is unsure.", "In ωB97M-V, TiMe2⁻ is a mixture of spins (⟨S²⟩ is 1.05, against 0.75 for a pure doublet), and no energy is corrected for that.", "The doublet of TiCpMe⁻ lies too close to its quartet to be sure of its spin."]}, "run_times": ["ωB97X-D3(BJ) relaxations of a neutral species, with its vibrations, and its single points in four functionals and with spin–orbit coupling, and its ions at that structure, its Hartree–Fock orbitals and its dipole in small fields, in PySCF, 2 runs (15 to 19 atoms): 1,522 to 1,789 s each on 8 vCPUs (AMD EPYC).", "CCSD(T) in a quadruple-zeta basis, in PySCF, 6 runs (19 atoms): 1,278 to 14,248 s each on 32 vCPUs (AMD EPYC, Intel Xeon).", "search over the ions' shapes, conformers and spins, with the learned potential OrbMol-v2, 5 runs (4 to 19 atoms): 24 to 205 s each on 4 vCPUs (AMD EPYC, Intel Xeon).", "ωB97X-D3(BJ) relaxations of a cation, with its vibrations, and its single points in four functionals and with spin–orbit coupling, in PySCF, 2 runs (15 to 19 atoms): 827 to 903 s each on 8 vCPUs (AMD EPYC).", "ωB97X-D3(BJ) relaxations of an anion, with its vibrations, and its single points in four functionals and with spin–orbit coupling, in PySCF, 2 runs (15 to 19 atoms): 1,070 to 2,738 s each on 8 vCPUs (AMD EPYC, Intel Xeon).", "ωB97X-D3(BJ) relaxations of a neutral species, with its vibrations, and its single points in four functionals and with spin–orbit coupling, and its ions at that structure, its Hartree–Fock orbitals and its dipole in small fields, in PySCF, 3 runs (4 to 10 atoms): 35 to 1,051 s each on 4 vCPUs (AMD EPYC).", "CCSD(T) in a quadruple-zeta basis, in PySCF, 6 runs (9 to 10 atoms): 143 to 863 s each on 8 vCPUs (AMD EPYC, Intel Xeon).", "ωB97X-D3(BJ) relaxations of a cation, with its vibrations, and its single points in four functionals and with spin–orbit coupling, in PySCF, 3 runs (4 to 10 atoms): 17 to 537 s each on 4 vCPUs (AMD EPYC).", "ωB97X-D3(BJ) relaxations of an anion, with its vibrations, and its single points in four functionals and with spin–orbit coupling, in PySCF, 3 runs (4 to 10 atoms): 29 to 1,012 s each on 4 vCPUs (AMD EPYC, Intel Xeon).", "search over shapes, conformers and spins, with the learned potential OrbMol-v2 (15 atoms): 64 s on 4 vCPUs (AMD EPYC).", "CCSD(T) in a quadruple-zeta basis, in PySCF, 6 runs (15 atoms): 4,198 to 7,216 s each on 16 vCPUs (AMD EPYC, Intel Xeon).", "CCSD(T) in a quadruple-zeta basis, in PySCF, 3 runs (4 atoms): 9 to 14 s each on 4 vCPUs (AMD EPYC)."]}